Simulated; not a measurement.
{"formula": "MgSi2B12", "space_group": "Pnma", "property": "point defect", "of": {"defect": "In on Si's site", "site": ["Si", "4c", 0.0817, 0.25, 0.8679]}, "method": {"name": "HSE06 supercell at one k-point, with the atoms held where r²SCAN left them after a search in PBEsol, and corrected for its size", "program": "VASP 6.6.1, with our DFT code for the band gap and the permittivities, and pydefect 0.10.1 for the correction"}, "notes": ["Only the nearest neighbours are listed, so longer bonds may be left out.", "The remaining notes are on the crystal's structure and ground state.", "The gap in r²SCAN is typically 20 to 30% too narrow, by our tests."], "caution": "Some of these results are doubtful; see the notes after them.", "structure": {"cell": {"a": 11.003, "b": 6.113, "c": 8.377}, "sites": [["Mg", "4c", 0.0709, 0.25, 0.1589], ["Si", "4c", 0.0817, 0.25, 0.8679], ["Si", "4c", 0.4155, 0.25, 0.1012], ["B", "4c", 0.1007, 0.25, 0.4454], ["B", "4c", 0.1534, 0.25, 0.6487], ["B", "4c", 0.3526, 0.25, 0.3454], ["B", "4c", 0.403, 0.25, 0.5569], ["B", "8d", 0.1693, 0.5148, 0.9668], ["B", "8d", 0.1728, 0.017, 0.5301], ["B", "8d", 0.2082, 0.5919, 0.1662], ["B", "8d", 0.213, 0.091, 0.3335]], "relaxed_in": "r²SCAN", "starting_structure": "a measured one from the Crystallography Open Database"}, "values": {"host_band_gap_eV": 2.64, "stable_charges": [1, 0, -1], "transition_levels": [{"charges": "+1/0", "above_valence_band_eV": 0.69, "below_conduction_band_eV": 1.95}, {"charges": "0/-1", "above_valence_band_eV": 1.34, "below_conduction_band_eV": 1.3}]}, "ground_state": {"method": "r²SCAN", "program": "our DFT code", "energy_above_hull_meV_per_atom": 0, "magnetic_order": "none"}, "notes_on_the_results": {"notes": ["Charges from +3 to −1 were calculated, in a supercell of 120 atoms whose images lie 10.4 Å apart. There, at one mean-value k-point, away from Γ, VASP relaxed 16 defect structures with PBEsol, and then, with r²SCAN, the best at each charge that the defect held. A relaxation stops, often at its first step in the second functional, once it is predicted to gain under 4 meV more in the first or 8 meV in the second, and that gain is counted. One that runs out of steps may have up to 50 meV left. The size correction (after Kumagai and Oba) uses a static permittivity of 9.2 to 11.9 by axis. Of two sites it is on the one that is lowest at a charge of −1, by 0.12 eV in PBEsol. Its other charges were started only there, and on another site its levels may differ.", "VASP then ran HSE06 on five of the defect's structures and on the perfect cell, with the atoms held. Those are the states that were stable in r²SCAN or might become so, and the hybrid hasn't tested any other charge. The valence-band top is the perfect cell's highest level, moved by r²SCAN's step from its k-point to the true top, and the gap of 2.6 eV is HSE06's by our DFT code.", "As the Fermi level rises through the gap, the defect's charge goes from +1 to 0, then −1. (+1/0) lies 0.69 eV above the valence-band top and 1.95 eV below the conduction-band bottom. (0/−1) lies 1.34 eV above the valence-band top and 1.30 eV below the conduction-band bottom.", "Counting from the valence-band top, the study from r²SCAN's energies, in the same gap, has (+1/0) at 0.86 eV; (0/−1) at 1.49 eV. Not all of that study's levels are settled.", "At a charge of −1, it has 4 B at 2.07 to 2.27 Å, where Si had 4 B at 2.00 to 2.06 Å. At a charge of 0, with one unpaired electron and 63% of the atoms' spin on two B and one In, it has 4 B at 2.06 to 2.34 Å, where Si had 4 B at 2.00 to 2.06 Å, and lies 0.3 Å off the site. At a charge of +1, it has 4 B at 2.07 to 2.42 Å, where Si had 4 B at 2.00 to 2.06 Å, and lies 0.4 Å off the site.", "HSE06 often makes so wide a gap too narrow, by a few tenths of an eV or, in the widest, by over 2 eV, so levels may lie further from one edge or both than is given, and one just inside the true gap may be missed."], "on_the_method": {"known_error": "Only two deep acceptors' levels were checked, which were 0.06 and 0.13 eV deeper than measured."}}, "run_times": {"this_property": ["Our DFT code, r²SCAN single point (60 atoms, 16 k-points): 11 s on 4 vCPUs (AMD EPYC).", "Our DFT code, HSE06 single point with band energies (60 atoms, 16 k-points, bands at 4 k-points): 3.1 min on 32 vCPUs (AMD EPYC).", "Our DFT code, r²SCAN single point with band energies (60 atoms, 54 k-points, bands at 4 k-points): 25 s on 16 vCPUs (Intel Xeon).", "Our DFT code, r²SCAN DFPT Γ-point phonons, permittivity and Born charges with their ground state (60 atoms, 36 k-points, further k-points of its own for the field's response): 2.7 min on 16 vCPUs (Intel Xeon).", "pydefect, finite-size charge corrections, 21 runs: 2 to 5 s each on 4 vCPUs, summing to 66 s.", "Its runs, timed or not, include those on the perfect crystal, and the semilocal search for the defect's structures."]}}